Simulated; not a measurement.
{"formula": "YSb3", "space_group": "Pmm2", "property": "Bader charges", "method": {"name": "r²SCAN+rVV10, with Bader's analysis of the density", "program": "our DFT code", "known_error": "In our tests on over 100 crystals, our DFT code's and VASP's mean charges of an element differed by 0.01 e in the median, and by about 0.3 e at most, in perchlorates, where our DFT code's match a calculation with all the electrons."}, "notes": ["Sites are numbered by element in the order of the structure's list, and are given only where an element's atoms differ by 0.05 e or more.", "A Bader charge is not an oxidation state: in a salt it's usually smaller, and in an alloy it also counts how the atoms share the space.", "Our own script averages the atoms' charges, and gives any maximum of the density on a bond between two like atoms of a non-metal or metalloid to those atoms.", "Electrons between the atoms, as in an electride, count as an atom's unless the density has a maximum there.", "The values leave out spin–orbit coupling."], "values": {"mean_charges_e": {"Y": 1.75, "Sb": -0.58}, "charges_of_unlike_sites_e": {"Sb1": -0.58, "Sb2": -1.23, "Sb3": 0.06}, "mean_basin_volumes_Å3": {"Y": 17.2, "Sb": 34.4}}, "structure": {"cell": {"a": 4.352, "b": 6.187, "c": 4.472}, "sites": [["Y", "1a", 0, 0, 0], ["Sb", "1b", 0, 0.5, 0.0944], ["Sb", "1c", 0.5, 0, 0.5094], ["Sb", "1d", 0.5, 0.5, 0.6637]], "relaxed_in": "r²SCAN+rVV10", "starting_structure": "a calculated one from the Alexandria database"}, "ground_state": {"method": "r²SCAN+rVV10", "program": "our DFT code", "energy_above_hull_meV_per_atom": 99, "magnetic_order": "none"}, "run_times": {"this_property": ["Our DFT code, r²SCAN+rVV10 single point with Bader charges (4 atoms, 1,760 k-points): 14 s on 16 vCPUs (AMD EPYC)."]}}